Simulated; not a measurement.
{"formula": "Sr4HfN4", "space_group": "P-1", "property": "spin–orbit splittings at the band edges", "method": {"name": "r²SCAN with spin–orbit coupling", "program": "dft", "known_error": "In our tests on 11 semiconductors with no atom heavier than tellurium, r²SCAN's split-off energies were typically 5% under the measured ones (in Carrier and Wei, arXiv:cond-mat/0403409), while its gaps are usually too narrow, and its spin splittings have had only one test against measurement (Sakano et al., arXiv:1205.3005)."}, "notes": ["The bands, and so the gap, were made self-consistent with spin–orbit coupling, with no atom moved.", "The crystal has an inversion, which with time reversal keeps every level twofold, so no band's spins are split.", "Coordinates of k are in the reciprocal axes of the conventional cell.", "The remaining notes are on the crystal's structure and ground state.", "The gap in r²SCAN is typically 20 to 30% too narrow, by our tests."], "values": {"r²SCAN_gap_without_the_coupling_eV": 1.25, "r²SCAN_gap_with_the_coupling_eV": 1.25, "valence_top_at": "zone-boundary point k = (0.5, 0.5, 0)", "conduction_bottom_at": "Γ", "valence_spin_splitting_meV": 0, "valence_spin_splitting_coefficient_α_eV_Å": 0, "conduction_spin_splitting_meV": 0, "conduction_spin_splitting_coefficient_α_eV_Å": 0}, "structure": {"cell": {"a": 6.469, "b": 6.451, "c": 9.62, "alpha": 79.55, "beta": 71.67, "gamma": 67.51}, "sites": [["Sr", "2i", 0.0176, 0.2711, 0.43], ["Sr", "2i", 0.0856, 0.7627, 0.1751], ["Sr", "2i", 0.2651, 0.2544, 0.0215], ["Sr", "2i", 0.4566, 0.23, 0.6092], ["Hf", "2i", 0.349, 0.7152, 0.7581], ["N", "2i", 0.1425, 0.5173, 0.8051], ["N", "2i", 0.2052, 0.969, 0.6146], ["N", "2i", 0.324, 0.4815, 0.3658], ["N", "2i", 0.3346, 0.8781, 0.9298]], "relaxed_in": "r²SCAN", "starting_structure": "a guess, made by putting other elements into a known structure and scaling its cell"}, "ground_state": {"method": "r²SCAN", "program": "dft", "energy_above_hull_meV_per_atom": 0, "magnetic_order": "none"}, "notes_on_the_results": {"notes": ["Without the coupling, neither edge is a threefold level that lies clear of the other bands, so no split-off energy is given."]}, "run_times": {"this_property": ["r²SCAN+SOC single point with band energies (18 atoms, 32 k-points, with a search for the band edges over many further k-points): 42 s on 16 vCPUs (AMD EPYC)."]}}